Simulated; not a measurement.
{"formula": "TiNiIrGa", "space_group": "F-43m", "property": "Bader charges", "method": {"name": "r²SCAN, with Bader's analysis of the density", "program": "our DFT code", "known_error": "In our tests on over 100 crystals, our DFT code's and VASP's mean charges of an element differed by 0.01 e in the median, and by about 0.3 e at most, in perchlorates, where our DFT code's match a calculation with all the electrons."}, "notes": ["A Bader charge is not an oxidation state: in a salt it's usually smaller, and in an alloy it also counts how the atoms share the space.", "Our own script averages the atoms' charges, and gives any maximum of the density on a bond between two like atoms of a non-metal or metalloid to those atoms.", "The values leave out spin–orbit coupling.", "The remaining notes are on the crystal's structure and ground state.", "The ground state's two gaps alone don't show whether spin–orbit coupling has inverted the bands.", "r²SCAN can choose the wrong magnetic order, or give one to a crystal that really has none."], "caution": "The crystal's structure or ground state is in some doubt; see the notes after the results.", "structure": {"cell": {"a": 6.008}, "sites": [["Ti", "4a", 0, 0, 0], ["Ni", "4c", 0.25, 0.25, 0.25], ["Ir", "4d", 0.75, 0.75, 0.75], ["Ga", "4b", 0.5, 0.5, 0.5]], "relaxed_in": "r²SCAN", "starting_structure": "a calculated one from the Open Quantum Materials Database"}, "values": {"mean_charges_e": {"Ti": 1.5, "Ni": -0.25, "Ir": -1.67, "Ga": 0.42}, "mean_basin_volumes_Å3": {"Ti": 9.0, "Ni": 12.5, "Ir": 20.9, "Ga": 11.8}}, "ground_state": {"method": "r²SCAN", "program": "our DFT code", "energy_above_hull_meV_per_atom": 15, "magnetic_order": "antiferromagnetic"}, "notes_on_the_results": {"notes": ["The remaining notes are on the crystal's structure and ground state.", "Calculated moments can open a gap as narrow as this crystal's in one that is really a metal, as r²SCAN's do in TaSe₂, though a real gap may also be wider."]}, "run_times": {"this_property": ["Our DFT code, r²SCAN single point with Bader charges (8 atoms, 392 k-points, spin-polarised): 39 s on 4 vCPUs (Intel Xeon)."]}}